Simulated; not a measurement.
{"formula": "BiIrO4", "space_group": "C2/c", "property": "dielectric response", "method": {"name": "PBEsol+U (U = 2.5 eV on Ir) perturbation theory, at 0 K", "program": "dft", "known_error": "In our tests of PBEsol on magnetic insulators, nearly all with a U, the electronic permittivity was typically 17% above the measured one (17 crystals, whose mean errors ran from 5 to 40%), and the static one typically 15% off, mostly too high, and at worst by about 43% (19, many measured at room temperature), but no tested crystal had a moment on a 4d or 5d metal."}, "notes": ["HSE06, or a U, can also open a gap in a crystal that is really a metal, and an insulator's response then doesn't apply to it.", "The remaining notes are on the crystal's structure and ground state.", "Without a U, r²SCAN can turn an insulating oxide or halide with moments into a metal.", "The magnetic orders were compared without spin–orbit coupling, which is strong on Ir, and can change which is lowest.", "r²SCAN can give a metal moments that are too large, or that the real one lacks, and can choose the wrong order."], "caution": "Some of these results are doubtful; see the notes after them.", "values": {"static_permittivity": null, "electronic_permittivity": null, "ionic_permittivity": null, "refractive_index": null, "principal_refractive_indices": null, "birefringence": null, "reflectance_below_the_gap": null, "electronic_polarisability_Å3_per_formula_unit": null, "static_permittivity_tensor": null, "electronic_permittivity_tensor": null, "born_charges_e": null, "infrared_active_frequencies_cm-1": null, "permittivity_that_each_adds": null, "other_optical_frequencies_cm-1": null, "highest_polar_longitudinal_frequency_cm-1": null}, "structure": {"cell": {"a": 11.894, "b": 4.845, "c": 5.355, "beta": 106.62}, "sites": [["Bi", "4e", 0, 0.2502, 0.25], ["Ir", "4c", 0.25, 0.25, 0], ["O", "8f", 0.0962, 0.4065, 0.9656], ["O", "8f", 0.1874, 0.05, 0.6735]], "relaxed_in": "r²SCAN", "starting_structure": "a calculated one from the Open Quantum Materials Database"}, "ground_state": {"method": "r²SCAN", "program": "dft", "energy_above_hull_meV_per_atom": 7, "magnetic_order": "antiferromagnetic"}, "notes_on_the_results": {"notes": ["No permittivity is given. In r²SCAN the gap is under 0.3 eV, so the crystal was relaxed again in PBEsol+U, with a U of 2.5 eV on Ir. These results are for that crystal, and the structure that is given is the one from which it began. The new cell is 1.8% smaller. In PBEsol+U the crystal has no gap, so it screens a steady field completely.", "The crystal has no gap in r²SCAN, and a separate run found one of 0.41 eV in HSE06. Spin–orbit coupling, which is left out, may narrow or close this gap. In our tests on 266 insulators with bismuth, it took 0.45 eV off the gap in the median, and up to 1.7."]}, "run_times": {"this_property": ["PBEsol+U single point, 11 runs (24 atoms, spin-polarised): from 11 s (24 k-points, light settings) to 33 s (30 k-points) on 4 vCPUs (AMD EPYC), summing to 3.8 min.", "PBEsol+U single point (24 atoms, 320 k-points, spin-polarised): 38 s on 16 vCPUs (AMD EPYC).", "PBEsol+U search for the lowest filling of the orbitals, 2 runs (24 atoms, 12 k-points, spin-polarised, light settings): 14 to 42 s each on 4 vCPUs (AMD EPYC).", "PBEsol+U relaxation (24 atoms, 144 k-points, spin-polarised, 8 steps): 53 s on 16 vCPUs (AMD EPYC).", "PBEsol+U single point with band energies, 3 runs (24 atoms, 320 k-points, spin-polarised): from 37 s (bands at 10 k-points) to 1.9 min (bands at 241 k-points) on 16 vCPUs (AMD EPYC), summing to 3.4 min.", "Together these used 98 vCPU-minutes."]}}